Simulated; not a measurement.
{"formula": "La2Ga4O9", "space_group": "Pbam", "property": "infrared spectrum", "method": {"name": "r²SCAN, from the harmonic vibrations at Γ and the Born charges", "program": "dft", "known_error": "In our tests of r²SCAN on 200 measured infrared and Raman lines of 41 crystals, half of the frequencies were within 1.6% and nine in ten within 7%, soft ones worst, but no intensity was compared with a measurement."}, "notes": ["By symmetry, the optical modes are 12Ag + 12B1g + 9B2g + 9B3g, seen in Raman spectra alone; 8B1u + 14B2u + 14B3u, seen in infrared spectra alone; and 9Au, seen in neither.", "Only a few kinds of bond are examined in naming a mode's motion, so it may also stretch others.", "The lines are at their harmonic, transverse frequencies, and a negative one is imaginary. Stability away from Γ wasn't calculated. Intensities are areas, averaged over directions and for a mole of the formula as it's written. A relative one has the largest as 100, and is null where symmetry forbids the line. Brackets give the direction of the field that is absorbed. Only the main shares of the kinetic energy are given.", "The remaining notes are on the crystal's structure and ground state.", "The gap in r²SCAN is typically 20 to 30% too narrow, by our tests."], "caution": "Some of these results are doubtful; see the notes after them.", "structure": {"cell": {"a": 7.746, "b": 8.692, "c": 5.875}, "sites": [["La", "4g", 0.152, 0.318, 0], ["Ga", "4e", 0, 0, 0.256], ["Ga", "4h", 0.1404, 0.6656, 0.5], ["O", "2d", 0, 0.5, 0.5], ["O", "4g", 0.1615, 0.0493, 0], ["O", "4h", 0.1449, 0.0744, 0.5], ["O", "8i", 0.1021, 0.7796, 0.24]], "relaxed_in": "r²SCAN", "starting_structure": "a calculated one from the Alexandria database"}, "values": {"infrared_active_lines": 36, "strongest_line_cm-1": null, "as_calculated_for_the_unstable_structure": {"strongest_line_cm-1": 388, "its_intensity_km_per_mol": 1453, "total_intensity_km_per_mol": 11119, "highest_polar_longitudinal_frequency_cm-1": 904, "lines": [{"frequency_cm-1": -164, "symmetry": "Au", "relative_intensity": null, "raman_active": false, "kinetic_energy": "O 88%"}, {"frequency_cm-1": -155, "symmetry": "B1u (∥ c)", "relative_intensity": 16, "raman_active": false, "kinetic_energy": "O 92%"}, {"frequency_cm-1": 46, "symmetry": "B2g", "relative_intensity": null, "raman_active": true, "kinetic_energy": "La 81%, Ga 16%"}, {"frequency_cm-1": 46, "symmetry": "B3u (∥ a)", "relative_intensity": 7, "raman_active": false, "kinetic_energy": "O 76%"}, {"frequency_cm-1": 55, "symmetry": "B3g", "relative_intensity": null, "raman_active": true, "kinetic_energy": "La 86%"}, {"frequency_cm-1": 65, "symmetry": "B2u (∥ b)", "relative_intensity": 0, "raman_active": false, "kinetic_energy": "O 78%, Ga 19%"}, {"frequency_cm-1": 102, "symmetry": "Au", "relative_intensity": null, "raman_active": false, "kinetic_energy": "La 82%"}, {"frequency_cm-1": 107, "symmetry": "Ag", "relative_intensity": null, "raman_active": true, "kinetic_energy": "La 89%"}, {"frequency_cm-1": 115, "symmetry": "B1u (∥ c)", "relative_intensity": 7, "raman_active": false, "kinetic_energy": "Ga 47%, La 36%, O 17%"}, {"frequency_cm-1": 116, "symmetry": "B3u (∥ a)", "relative_intensity": 0, "raman_active": false, "kinetic_energy": "La 56%, Ga 35%"}, {"frequency_cm-1": 117, "symmetry": "B2u (∥ b)", "relative_intensity": 4, "raman_active": false, "kinetic_energy": "La 57%, Ga 31%"}, {"frequency_cm-1": 117, "symmetry": "Au", "relative_intensity": null, "raman_active": false, "kinetic_energy": "Ga 69%, O 22%"}, {"frequency_cm-1": 125, "symmetry": "Ag", "relative_intensity": null, "raman_active": true, "kinetic_energy": "La 95%"}, {"frequency_cm-1": 135, "symmetry": "B2u (∥ b)", "relative_intensity": 22, "raman_active": false, "kinetic_energy": "La 51%, Ga 28%, O 22%"}, {"frequency_cm-1": 142, "symmetry": "B3g", "relative_intensity": null, "raman_active": true, "kinetic_energy": "Ga 86%"}, {"frequency_cm-1": 145, "symmetry": "B2g", "relative_intensity": null, "raman_active": true, "kinetic_energy": "Ga 90%"}, {"frequency_cm-1": 145, "symmetry": "B3u (∥ a)", "relative_intensity": 9, "raman_active": false, "kinetic_energy": "Ga 65%, O 28%"}, {"frequency_cm-1": 145, "symmetry": "B1g", "relative_intensity": null, "raman_active": true, "kinetic_energy": "La 73%, Ga 19%"}, {"frequency_cm-1": 157, "symmetry": "B2u (∥ b)", "relative_intensity": 0, "raman_active": false, "kinetic_energy": "Ga 77%, O 23%"}, {"frequency_cm-1": 159, "symmetry": "B1g", "relative_intensity": null, "raman_active": true, "kinetic_energy": "La 79%"}, {"frequency_cm-1": 162, "symmetry": "B3u (∥ a)", "relative_intensity": 7, "raman_active": false, "kinetic_energy": "La 57%, Ga 34%"}, {"frequency_cm-1": 175, "symmetry": "B3g", "relative_intensity": null, "raman_active": true, "kinetic_energy": "Ga 77%, O 16%"}, {"frequency_cm-1": 181, "symmetry": "B2g", "relative_intensity": null, "raman_active": true, "kinetic_energy": "Ga 91%"}, {"frequency_cm-1": 184, "symmetry": "B3u (∥ a)", "relative_intensity": 2, "raman_active": false, "kinetic_energy": "Ga 57%, O 28%"}, {"frequency_cm-1": 203, "symmetry": "Au", "relative_intensity": null, "raman_active": false, "kinetic_energy": "Ga 70%, O 30%"}, {"frequency_cm-1": 205, "symmetry": "Ag", "relative_intensity": null, "raman_active": true, "kinetic_energy": "Ga 83%, O 16%"}, {"frequency_cm-1": 206, "symmetry": "B1g", "relative_intensity": null, "raman_active": true, "kinetic_energy": "O 52%, Ga 30%, La 18%"}, {"frequency_cm-1": 221, "symmetry": "B1u (∥ c)", "relative_intensity": 7, "raman_active": false, "kinetic_energy": "Ga 54%, O 31%"}, {"frequency_cm-1": 222, "symmetry": "B2u (∥ b)", "relative_intensity": 0, "raman_active": false, "kinetic_energy": "Ga 43%, La 31%, O 27%"}, {"frequency_cm-1": 226, "symmetry": "B3g", "relative_intensity": null, "raman_active": true, "kinetic_energy": "Ga 77%, O 22%"}, {"frequency_cm-1": 228, "symmetry": "Ag", "relative_intensity": null, "raman_active": true, "kinetic_energy": "O 81%"}, {"frequency_cm-1": 236, "symmetry": "B2u (∥ b)", "relative_intensity": 66, "raman_active": false, "kinetic_energy": "O 73%, Ga 27%"}, {"frequency_cm-1": 240, "symmetry": "B2g", "relative_intensity": null, "raman_active": true, "kinetic_energy": "O 46%, Ga 40%"}, {"frequency_cm-1": 248, "symmetry": "B1g", "relative_intensity": null, "raman_active": true, "kinetic_energy": "O 53%, Ga 30%, La 17%"}, {"frequency_cm-1": 251, "symmetry": "B3u (∥ a)", "relative_intensity": 48, "raman_active": false, "kinetic_energy": "O 52%, Ga 41%"}, {"frequency_cm-1": 280, "symmetry": "B2u (∥ b)", "relative_intensity": 3, "raman_active": false, "kinetic_energy": "Ga 77%"}, {"frequency_cm-1": 280, "symmetry": "Au", "relative_intensity": null, "raman_active": false, "kinetic_energy": "O 91%"}, {"frequency_cm-1": 281, "symmetry": "B2g", "relative_intensity": null, "raman_active": true, "kinetic_energy": "O 60%, Ga 36%", "motion": "stretches Ga–O"}, {"frequency_cm-1": 282, "symmetry": "B3g", "relative_intensity": null, "raman_active": true, "kinetic_energy": "O 75%, Ga 24%"}, {"frequency_cm-1": 293, "symmetry": "B1g", "relative_intensity": null, "raman_active": true, "kinetic_energy": "Ga 72%, O 26%"}, {"frequency_cm-1": 294, "symmetry": "B3u (∥ a)", "relative_intensity": 4, "raman_active": false, "kinetic_energy": "O 73%, Ga 26%"}, {"frequency_cm-1": 298, "symmetry": "Ag", "relative_intensity": null, "raman_active": true, "kinetic_energy": "O 61%, Ga 38%"}, {"frequency_cm-1": 306, "symmetry": "Ag", "relative_intensity": null, "raman_active": true, "kinetic_energy": "Ga 73%, O 26%"}, {"frequency_cm-1": 312, "symmetry": "B1u (∥ c)", "relative_intensity": 11, "raman_active": false, "kinetic_energy": "O 80%, Ga 18%"}, {"frequency_cm-1": 315, "symmetry": "B3g", "relative_intensity": null, "raman_active": true, "kinetic_energy": "O 91%", "motion": "stretches Ga–O"}, {"frequency_cm-1": 317, "symmetry": "Au", "relative_intensity": null, "raman_active": false, "kinetic_energy": "O 93%"}, {"frequency_cm-1": 324, "symmetry": "B3u (∥ a)", "relative_intensity": 36, "raman_active": false, "kinetic_energy": "O 88%"}, {"frequency_cm-1": 338, "symmetry": "B2g", "relative_intensity": null, "raman_active": true, "kinetic_energy": "O 92%"}, {"frequency_cm-1": 342, "symmetry": "B3g", "relative_intensity": null, "raman_active": true, "kinetic_energy": "O 97%", "motion": "stretches Ga–O"}, {"frequency_cm-1": 349, "symmetry": "B1g", "relative_intensity": null, "raman_active": true, "kinetic_energy": "Ga 88%"}, {"frequency_cm-1": 353, "symmetry": "Ag", "relative_intensity": null, "raman_active": true, "kinetic_energy": "Ga 59%, O 39%"}, {"frequency_cm-1": 353, "symmetry": "B2u (∥ b)", "relative_intensity": 0, "raman_active": false, "kinetic_energy": "O 82%", "motion": "stretches Ga–O"}, {"frequency_cm-1": 356, "symmetry": "B1u (∥ c)", "relative_intensity": 33, "raman_active": false, "kinetic_energy": "O 96%"}, {"frequency_cm-1": 363, "symmetry": "B2g", "relative_intensity": null, "raman_active": true, "kinetic_energy": "O 99%", "motion": "stretches Ga–O"}, {"frequency_cm-1": 365, "symmetry": "B3u (∥ a)", "relative_intensity": 62, "raman_active": false, "kinetic_energy": "O 53%, Ga 42%", "motion": "stretches Ga–O"}, {"frequency_cm-1": 377, "symmetry": "B1g", "relative_intensity": null, "raman_active": true, "kinetic_energy": "O 76%, Ga 24%"}, {"frequency_cm-1": 380, "symmetry": "Ag", "relative_intensity": null, "raman_active": true, "kinetic_energy": "O 81%, Ga 18%", "motion": "stretches Ga–O"}, {"frequency_cm-1": 384, "symmetry": "B2u (∥ b)", "relative_intensity": 81, "raman_active": false, "kinetic_energy": "O 95%"}, {"frequency_cm-1": 388, "symmetry": "B1u (∥ c)", "relative_intensity": 100, "raman_active": false, "kinetic_energy": "O 79%, Ga 21%", "motion": "stretches Ga–O"}, {"frequency_cm-1": 397, "symmetry": "Au", "relative_intensity": null, "raman_active": false, "kinetic_energy": "O 79%, Ga 21%", "motion": "stretches Ga–O"}, {"frequency_cm-1": 421, "symmetry": "Ag", "relative_intensity": null, "raman_active": true, "kinetic_energy": "O 96%"}, {"frequency_cm-1": 437, "symmetry": "B3u (∥ a)", "relative_intensity": 19, "raman_active": false, "kinetic_energy": "O 90%", "motion": "stretches Ga–O"}, {"frequency_cm-1": 437, "symmetry": "B2u (∥ b)", "relative_intensity": 43, "raman_active": false, "kinetic_energy": "O 89%"}, {"frequency_cm-1": 451, "symmetry": "B1g", "relative_intensity": null, "raman_active": true, "kinetic_energy": "O 90%"}, {"frequency_cm-1": 504, "symmetry": "B1g", "relative_intensity": null, "raman_active": true, "kinetic_energy": "O 97%", "motion": "stretches Ga–O"}, {"frequency_cm-1": 514, "symmetry": "B3u (∥ a)", "relative_intensity": 6, "raman_active": false, "kinetic_energy": "O 95%"}, {"frequency_cm-1": 515, "symmetry": "B2u (∥ b)", "relative_intensity": 5, "raman_active": false, "kinetic_energy": "O 88%"}, {"frequency_cm-1": 519, "symmetry": "B2g", "relative_intensity": null, "raman_active": true, "kinetic_energy": "O 93%", "motion": "stretches Ga–O"}, {"frequency_cm-1": 530, "symmetry": "B3g", "relative_intensity": null, "raman_active": true, "kinetic_energy": "O 96%", "motion": "stretches Ga–O"}, {"frequency_cm-1": 531, "symmetry": "Ag", "relative_intensity": null, "raman_active": true, "kinetic_energy": "O 97%", "motion": "stretches Ga–O"}, {"frequency_cm-1": 536, "symmetry": "Au", "relative_intensity": null, "raman_active": false, "kinetic_energy": "O 92%", "motion": "stretches Ga–O"}, {"frequency_cm-1": 552, "symmetry": "B1u (∥ c)", "relative_intensity": 0, "raman_active": false, "kinetic_energy": "O 97%", "motion": "stretches Ga–O"}, {"frequency_cm-1": 555, "symmetry": "B1g", "relative_intensity": null, "raman_active": true, "kinetic_energy": "O 96%"}, {"frequency_cm-1": 599, "symmetry": "B2g", "relative_intensity": null, "raman_active": true, "kinetic_energy": "O 88%", "motion": "stretches Ga–O"}, {"frequency_cm-1": 601, "symmetry": "B3g", "relative_intensity": null, "raman_active": true, "kinetic_energy": "O 87%", "motion": "stretches Ga–O"}, {"frequency_cm-1": 609, "symmetry": "B1u (∥ c)", "relative_intensity": 58, "raman_active": false, "kinetic_energy": "O 87%", "motion": "stretches Ga–O"}, {"frequency_cm-1": 625, "symmetry": "Au", "relative_intensity": null, "raman_active": false, "kinetic_energy": "O 91%", "motion": "stretches Ga–O"}, {"frequency_cm-1": 638, "symmetry": "B2u (∥ b)", "relative_intensity": 23, "raman_active": false, "kinetic_energy": "O 90%", "motion": "stretches Ga–O"}, {"frequency_cm-1": 653, "symmetry": "B3u (∥ a)", "relative_intensity": 54, "raman_active": false, "kinetic_energy": "O 90%", "motion": "stretches Ga–O"}, {"frequency_cm-1": 663, "symmetry": "B2u (∥ b)", "relative_intensity": 4, "raman_active": false, "kinetic_energy": "O 95%", "motion": "stretches Ga–O"}, {"frequency_cm-1": 682, "symmetry": "B3u (∥ a)", "relative_intensity": 1, "raman_active": false, "kinetic_energy": "O 95%", "motion": "stretches Ga–O"}, {"frequency_cm-1": 685, "symmetry": "Ag", "relative_intensity": null, "raman_active": true, "kinetic_energy": "O 94%", "motion": "stretches Ga–O"}, {"frequency_cm-1": 691, "symmetry": "B1g", "relative_intensity": null, "raman_active": true, "kinetic_energy": "O 93%", "motion": "stretches Ga–O"}, {"frequency_cm-1": 774, "symmetry": "Ag", "relative_intensity": null, "raman_active": true, "kinetic_energy": "O 96%", "motion": "stretches Ga–O"}, {"frequency_cm-1": 786, "symmetry": "B1g", "relative_intensity": null, "raman_active": true, "kinetic_energy": "O 95%", "motion": "stretches Ga–O"}, {"frequency_cm-1": 887, "symmetry": "B2u (∥ b)", "relative_intensity": 21, "raman_active": false, "kinetic_energy": "O 94%", "motion": "stretches Ga–O"}, {"frequency_cm-1": 893, "symmetry": "B3u (∥ a)", "relative_intensity": 6, "raman_active": false, "kinetic_energy": "O 94%", "motion": "stretches Ga–O"}]}}, "ground_state": {"method": "r²SCAN", "program": "dft", "energy_above_hull_meV_per_atom": 93, "magnetic_order": "none"}, "notes_on_the_results": {"notes": ["The second strongest line, at 384 cm⁻¹, is 81% as strong as the strongest, so a small error could make them change places. No line or strength counts as a value, since the structure is unstable.", "The Born charges, as means over directions and each element's atoms, are 4.14 for La, 3.02 for Ga and −2.26 for O. A line's dipole needn't follow from the mean Born charges, since their principal values run from 3.52 to 5.33 for La and from −3.23 to −1.38 for O.", "An imaginary frequency means that in r²SCAN the crystal would distort along that vibration. Moving the atoms along the vibration at 164i cm⁻¹ would lower the space group to P2_12_12."]}, "run_times": {"this_property": ["r²SCAN DFPT Γ-point phonons, permittivity and Born charges with their ground state (30 atoms, 24 k-points, further k-points of its own for the field's response): 6 s on one H100 GPU."]}}